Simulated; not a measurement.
{"formula": "Ca3Zn6Sn5", "space_group": "Pmmn", "property": "relaxed structure and formation energy", "method": {"name": "r²SCAN", "program": "dft", "known_error": "On alloys and other crystals with few anions or none in our tests, it missed measured formation enthalpies by 0.05 eV per atom and volumes by 1.5% on average. Its competing phases and elements may have used any of our builds. Put on one zero, their energies agreed within 0.13 meV per atom in nine of ten, but about one magnetic run in fifty ended in another state."}, "notes": ["The values with spin–orbit coupling rest on a further run, with no atom moved. All the others leave it out.", "The hull is built from a list of measured and predicted phases of these elements, in the same method. Most of those were relaxed by a learned potential and then loosely by DFT, which in a few left the potential's cell as it was.", "The states at the Fermi level are averaged over about 0.1 eV.", "A label such as Ca1 counts that element's sites, in the structure's order.", "The formation energy is relative to fcc Ca, hcp Zn and grey Sn.", "Our list of phases has no other structure of this formula, so none was compared.", "r²SCAN puts grey tin, the reference for Sn, about 0.1 eV per atom too far below white tin, the metal (against the real difference in Mehl et al., arXiv:2010.07168). So a metal's formation energy can be about 0.1 eV too high for each Sn atom, as our fit to measured intermetallics also finds, with a wide scatter. That changes its energy above the hull only where elemental Sn is a competing phase."], "caution": "Some of these results are doubtful; see the notes after them.", "structure": {"origin_choice": 2, "cell": {"a": 4.341, "b": 12.97, "c": 11.199}, "sites": [["Ca", "2a", 0.25, 0.25, 0.2473], ["Ca", "4e", 0.25, 0.5761, 0.2498], ["Zn", "2b", 0.25, 0.75, 0.0015], ["Zn", "2b", 0.25, 0.75, 0.4832], ["Zn", "4e", 0.25, 0.0975, 0.5092], ["Zn", "4e", 0.25, 0.5863, 0.8707], ["Sn", "2a", 0.25, 0.25, 0.6768], ["Sn", "4e", 0.25, 0.1095, 0.9781], ["Sn", "4e", 0.25, 0.5849, 0.6348]], "relaxed_in": "r²SCAN", "before_relaxation": {"source": "a calculated one from the Alexandria database", "space_group": "Pmmn", "origin_choice": 2, "cell": {"a": 4.448, "b": 13.192, "c": 10.862}, "sites": [["Ca", "2a", 0.25, 0.25, 0.2483], ["Ca", "4e", 0.25, 0.5663, 0.2538], ["Zn", "2b", 0.25, 0.75, 0.0331], ["Zn", "2b", 0.25, 0.75, 0.4582], ["Zn", "4e", 0.25, 0.1088, 0.5237], ["Zn", "4e", 0.25, 0.5944, 0.8709], ["Sn", "2a", 0.25, 0.25, 0.7216], ["Sn", "4e", 0.25, 0.1034, 0.9792], ["Sn", "4e", 0.25, 0.5886, 0.6237]]}}, "values": {"formation_energy_eV_per_atom": -0.331, "energy_above_hull_meV_per_atom": 66, "cohesive_energy_eV_per_atom": 2.57, "band_gap_eV": 0.0, "states_at_fermi_level_per_eV_per_atom": 0.29, "unenhanced_sommerfeld_coefficient_mJ_per_K2_per_mol_of_atoms": 0.69, "density_g_per_cm3": 5.82, "volume_Å3_per_atom": 22.52, "magnetic_order": "none", "formation_energy_with_spin_orbit_eV_per_atom": -0.331, "band_gap_with_spin_orbit_eV": 0.0, "states_at_fermi_level_with_spin_orbit_per_eV_per_atom": 0.29, "dimensions_of_bonding": 3, "is_polar": false, "nearest_neighbours_Å": {"Zn–Zn": 2.58, "Zn–Sn": 2.64, "Ca–Sn": 3.24, "Ca–Zn": 3.31}, "neighbours": {"Ca1": "10 Zn at 3.31 to 3.72 Å and 6 Sn (4 at 3.32 and 2 at 3.52 Å)", "Ca2": "6 Sn (2 at 3.24, 2 at 3.28 and 2 at 3.38 Å) and 7 Zn at 3.31 to 3.68 Å [1 more Sn at 3.88 Å]", "Zn1": "2 Zn at 2.58 Å (111° apart), 4 Sn at 2.84 Å and 4 Ca (2 at 3.53 and 2 at 3.58 Å)", "Zn2": "4 Sn (2 at 2.73 and 2 at 2.82 Å), 4 Zn at 2.94 Å and 4 Ca (2 at 3.45 and 2 at 3.72 Å)", "Zn3": "4 Sn (2 at 2.71, 1 at 2.73 and 1 at 2.75 Å), 2 Zn at 2.94 Å and 4 Ca (2 at 3.47, 1 at 3.54 and 1 at 3.68 Å) [2 more Zn at 3.34 Å]", "Zn4": "1 Zn at 2.58 Å, 4 Sn (1 at 2.64, 2 at 2.77 and 1 at 2.81 Å) and 4 Ca at 3.31 Å", "Sn1": "4 Zn (2 at 2.73 and 2 at 2.82 Å) and 4 Ca at 3.24 Å", "Sn2": "5 Zn (2 at 2.77, 1 at 2.81 and 2 at 2.84 Å) and 3 Ca (2 at 3.38 and 1 at 3.52 Å) [1 more Ca at 3.88 Å]", "Sn3": "5 Zn at 2.64 to 2.75 Å and 4 Ca (2 at 3.28 and 2 at 3.32 Å)"}, "shortest_distances_of_other_pairs_Å": {"Sn–Sn": 3.61}, "lowest_mixture_of_other_formulas": [{"formula": "CaZnSn", "space_group": "P6_3mc", "share_of_atoms": 0.588, "formation_energy_eV_per_atom": -0.59, "structure_is_from": "the Materials Project"}, {"formula": "Ca4Zn51", "space_group": "R-3", "share_of_atoms": 0.251, "formation_energy_eV_per_atom": -0.196, "structure_is_from": "the Materials Project"}, {"formula": "Sn", "share_of_atoms": 0.161}], "energy_above_that_mixture_meV_per_atom": 66}, "notes_on_the_results": {"notes": ["DFT reaches this structure both by itself and after a learned potential has taken the relaxation's first steps. No distortion of lower symmetry was looked for, except any that an order of spins or orbitals brings, so the crystal may be unstable against one.", "The crystal's relaxation moved far from the starting structure.", "No lower state came from starting with parallel spins."]}, "run_times": {"relaxation_and_ground_state": ["The learned potential PET-MAD, first guess at the structure, which DFT may not use (28 atoms): 12 s on 4 vCPUs (AMD EPYC).", "r²SCAN single point, 2 runs (28 atoms, 16 k-points, spin-polarised): 72 to 73 s each on 4 vCPUs (Intel Xeon).", "r²SCAN single point, 4 runs (28 atoms): from 18 s (60 k-points, light settings) to 60 s (60 k-points, spin-polarised, light settings) on 16 vCPUs (Intel Xeon), summing to 2.3 min.", "r²SCAN relaxation, 3 runs (28 atoms): from 45 s (24 k-points, 5 steps) to 88 s (72 k-points, 7 steps) on 16 vCPUs, summing to 3.1 min.", "r²SCAN single point with band energies (28 atoms, 84 k-points, bands at 102 k-points): 84 s on 16 vCPUs (Intel Xeon).", "r²SCAN single point with density of states (28 atoms, 32 k-points, 256-point k-mesh for the density of states): 49 s on 16 vCPUs (Intel Xeon).", "r²SCAN+SOC single point with density of states (28 atoms, 32 k-points, 256-point k-mesh for the density of states): 2.5 min on 16 vCPUs (Intel Xeon).", "Together these used 2.9 vCPU-hours."]}}